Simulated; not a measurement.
{"formula": "Na2CaNpO4", "space_group": "P2/m", "property": "magnetic ground state among collinear orders", "method": {"name": "r²SCAN", "program": "dft", "known_error": "On compounds of Ce, Yb and the actinides in our tests, it told rightly whether a magnet has a net moment or is an antiferromagnet in 29 of 41, and gave moments to 30 of 43 that have no magnetic order."}, "notes": ["The moments are spins alone, and a site's is that within a sphere whose radius is about 0.4 of its atom's shortest bond.", "The values with spin–orbit coupling rest on a further run, with no atom moved and the spins started along c. All the others leave it out. A small change in an actinide's spin doesn't show that the coupling matters little.", "A partly filled 5f shell has several states in r²SCAN, and a calculation can end in one that is up to 0.1 eV per atom above the lowest, with another gap and another ranking of the magnetic orders.", "The moments on neptunium are the spins alone, without the orbital moment, which opposes the spin and is usually as large or larger. The real moments on neptunium, and their order, may be quite different, or they may vanish.", "r²SCAN puts the filled 5f levels of neptunium too high and the empty ones too low, so the real gap may be much wider than r²SCAN's, as it was by 1.5 to 2 eV in our tests of three dioxides."], "caution": "Some of these results are doubtful; see the notes after them.", "values": {"magnetic_order": "ferromagnetic", "kind_of_order_is_decided_in_this_method": false, "net_moment_μB_per_formula_unit": 3.0, "magnetisation_T": 0.31, "site_moments_μB": {"Np": 2.56}, "with_spin_orbit": {"sizes_of_spin_moments_μB": {"Np": 2.42}, "net_spin_moment_μB_per_formula_unit": 2.87}, "without_it_on_the_same_k_points": {"sizes_of_spin_moments_μB": {"Np": 2.56}, "net_spin_moment_μB_per_formula_unit": 3.0}, "list_of_orders": null}, "structure": {"cell": {"a": 5.814, "b": 3.48, "c": 5.921, "beta": 109.17}, "sites": [["Na", "1a", 0, 0, 0], ["Na", "1f", 0, 0.5, 0.5], ["Ca", "1e", 0.5, 0.5, 0], ["Np", "1g", 0.5, 0, 0.5], ["O", "2m", 0.2874, 0, 0.7434], ["O", "2n", 0.2807, 0.5, 0.2723]], "relaxed_in": "r²SCAN", "starting_structure": "a calculated one from the Alexandria database"}, "ground_state": {"method": "r²SCAN", "program": "dft", "energy_above_hull_meV_per_atom": null}, "notes_on_the_results": {"notes": ["A run with spin–orbit coupling can settle in several states, so it was started both afresh and from the saved density of a run without the coupling. The start from the density gives the values with the coupling, since it ended 104 meV per Np atom below the fresh start, which had a gap of 1.07 eV. The run without the coupling on the same k-mesh was started from the saved density too, since a fresh one doesn't reliably find the ground state. These starts can't rule out a still lower state. Each run that read the density was on the DFT code, and its time includes a repeat of the run that saved it.", "The magnetic order is undecided, since the states that were compared may fill their orbitals differently. The values are for the one that ends lowest.", "This is the lowest state found from ten collinear starts. With the two compared states relaxed and with the full k-points, the best other state lies 0.8 meV per Np higher.", "The rougher runs and the final ones disagree by far more than their k-points explain, so they probably reached different fillings of the orbitals. So the differences from parallel spins in rougher runs aren't couplings of the spins, and the order is in doubt."]}}